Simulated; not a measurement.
{"molecule": "RuCl2(OH)", "what": "The cross section and rate for the ionisation of dichloro(hydroxo)ruthenium by electrons, with its polarisability, in the gas", "formula": "HCl2ORu", "ligands": {"OH": "hydroxo"}, "about": "Each species is calculated as one molecule in vacuum, in its lowest form found. Molecules are chosen to fill series, and some have never been made.", "series": ["The ions of MCl2(OH), in the gas", "The ions of RuCl2X, in the gas", "The ions of RuClₙ(OH), in the gas", "The ions of RuCl₃₋ₙ(OH)ₙ, in the gas"], "method": {"structure": "The lowest form found of the neutral, a quartet, from starts that the learned potential OrbMol-v2 proposed. It was relaxed in ωB97X-D3(BJ), in PySCF.", "cross_section": "The binary-encounter-Bethe (BEB) model of Kim and Rudd (Phys. Rev. A 50, 3954), a formula with no fitted constant, on the binding and kinetic energies of Hartree–Fock orbitals from PySCF 2.15.1. Those are in def2-TZVP. The level with the largest share (42%) of the orbital that ωB97X-D3(BJ)'s ion lacks is moved to ωB97M-V's vertical ionisation energy, as is any that lies above that, and the others keep Hartree–Fock's energies, which are often too deep. The rates depend strongly on those levels, so they're rougher than the peak. It's the total over all the ions that a collision gives, but leaves out excitation followed by autoionisation. Orbitals of like energies are listed together. Atoms beyond Ne have that basis uncontracted, and SBKJC core potentials, after Huo and Kim (Chem. Phys. Lett. 319, 576). Ionisation from those cores is left out.", "on_G₀W₀'s_levels": "The same sum, on ωB97X-D3(BJ)'s orbitals in that basis, with their binding energies from PySCF's G₀W₀ (density-fitted, by analytic continuation), and with no level moved. Each estimates a band of the photoelectron spectrum, without spin–orbit coupling, though beyond about 20 eV a real band often breaks up into satellites. Levels that DFT puts deeper than 40 eV only keep DFT's energies, and are marked so. A level's make-up is Löwdin's, in the free atoms' orbitals. Each spin has levels of its own, which only roughly stand for the ion's multiplets.", "dipole_and_polarisability": "ωB97M-V without its VV10 term, in PySCF, with all electrons in x2c-TZVPPall and diffuse functions. The polarisability is the electronic part alone, from the dipole in small static fields."}, "checks_against_measurements": ["On 1 measured peak cross section of a transition metal's compound, BEB on Hartree–Fock's levels is off by 0.30 Å² (2.0%), but that is too few to judge. BEB on G₀W₀'s levels is off by 9.7%.", "The rates, and the cross sections away from the peak, aren't checked.", "On 23 measured first photoelectron bands of transition metals' compounds (mostly closed shells), G₀W₀ is off by a mean of 0.25 eV (2.6%) and at most 0.7 eV, which passes the limit of 5% that was set beforehand. Their deeper levels aren't checked.", "On 16 measured polarisabilities (of hydrides, halides, three metallocenes and OsO4), ωB97M-V is off by a mean of 0.31 Å³ (3.6%), which passes the limit of 6% that was set beforehand, as do its trends. It had no case like this one, so this counts as unchecked."], "doubts": ["Some of these results are doubtful; see the notes after them."], "vertical_ionisation_energy_eV": {"ωB97M-V": 9.73, "PBE0-D3(BJ)": 9.42, "r²SCAN-D4": 9.16, "B2GP-PLYP-D3(BJ)": 9.32, "CCSD(T)": 9.48}, "Hartree–Fock_orbitals_[binding_eV,kinetic_eV,electrons]": [[11.4, 43.0, 1, "moved to the ionisation energy"], [11.9, 35.0, 2], [12.2, 25.4, 1], [12.4, 37.4, 1], [12.5, 29.3, 1], [12.8, 23.2, 1], [13.0, 35.8, 1], [13.2, 23.4, 1], [13.7, 31.1, 1], [13.7, 35.1, 1], [14.3, 29.3, 1], [14.4, 54.7, 2], [15.0, 52.0, 1], [15.6, 58.6, 1], [15.9, 51.6, 1], [16.6, 62.2, 2], [18.3, 59.1, 1], [18.6, 65.2, 1], [19.3, 53.7, 1], [20.6, 56.8, 1], [29.2, 15.9, 4], [36.4, 74.6, 2], [60.8, 60.6, 3], [67.3, 60.4, 3], [88.9, 37.6, 1], [94.2, 37.4, 1], [560.3, 794.5, 2]], "BEB_cross_section_Å²": {"10 eV": 0.0149, "12 eV": 0.141, "15 eV": 1.25, "20 eV": 3.89, "30 eV": 7.68, "50 eV": 11.0, "70 eV": 11.8, "100 eV": 11.7, "200 eV": 9.53, "500 eV": 5.73, "1000 eV": 3.51}, "its_peak": {"eV": 80, "Å²": 11.9}, "BEB_rate_coefficient_for_Maxwellian_electrons_m³_per_s": {"kT = 2 eV": {"with_the_methods'_highest_and_lowest_ionisation_energies": [2.1e-16]}, "kT = 3 eV": {"with_the_methods'_highest_and_lowest_ionisation_energies": [1.9e-15]}, "kT = 5 eV": {"with_the_methods'_highest_and_lowest_ionisation_energies": [1.4e-14]}, "kT = 10 eV": {"with_the_methods'_highest_and_lowest_ionisation_energies": [7.7e-14]}}, "on_G₀W₀'s_levels": {"G₀W₀_levels_[binding_eV,kinetic_eV,electrons,make-up]": [[9.6, 53.3, 1, "53% Ru 4d, 42% Cl 3p"], [10.4, 49.9, 2, "60% Cl 3p, 34% Ru 4d"], [10.6, 57.7, 1, "41% Cl 3p, 38% Ru 4d"], [11.2, 50.2, 1, "44% Ru 4d, 36% Cl 3p"], [11.3, 27.4, 1, "92% Cl 3p"], [11.8, 29.0, 2, "84% Cl 3p"], [12.4, 28.2, 1, "83% Cl 3p"], [12.4, 36.8, 3, "62% Cl 3p"], [12.8, 35.1, 1, "70% Cl 3p, 26% O 2p"], [12.9, 50.9, 1, "62% O 2p, 23% Ru 4d"], [13.2, 49.2, 1, "38% Ru 4d, 37% Cl 3p"], [13.4, 33.3, 1, "69% Cl 3p, 25% Ru 4d"], [13.5, 52.0, 1, "58% Ru 4d, 29% Cl 3p"], [14.1, 44.3, 1, "47% Cl 3p, 45% Ru 4d"], [14.3, 49.5, 1, "43% O 2p, 26% Ru 4d"], [14.6, 58.8, 1, "55% Ru 4d, 39% O 2p"], [15.2, 51.4, 1, "47% Ru 4d, 24% O 2p"], [17.6, 55.6, 1, "68% O 2p"], [18.1, 56.0, 1, "62% O 2p, 20% Ru 4d"], [24.8, 16.1, 4, "92% Cl 3s"], [31.2, 75.5, 2, "76% O 2s"], [54.6, 60.6, 3, "99% Ru 4p", "DFT's"], [57.1, 60.6, 3, "99% Ru 4p", "DFT's"], [78.3, 37.6, 1, "98% Ru 4s", "DFT's"], [80.5, 37.6, 1, "98% Ru 4s", "DFT's"], [524.2, 793.9, 2, "100% O 1s", "DFT's"]], "BEB_cross_section_Å²": {"10 eV": 0.0186, "12 eV": 0.415, "15 eV": 2.23, "20 eV": 5.53, "30 eV": 9.89, "50 eV": 13.4, "70 eV": 14.2, "100 eV": 14.0, "200 eV": 11.2, "500 eV": 6.68, "1000 eV": 4.07}, "its_peak": {"eV": 76, "Å²": 14.3}, "BEB_rate_coefficient_for_Maxwellian_electrons_m³_per_s": {"kT = 2 eV": 3.2e-16, "kT = 3 eV": 2.8e-15, "kT = 5 eV": 1.9e-14, "kT = 10 eV": 1e-13}, "agreement": "Its first level, at 9.63 eV, is 1% below ωB97M-V's vertical ionisation energy without its spin–orbit shift. Its peak is 20% above that on Hartree–Fock's levels, and its rate at kT = 3 eV is 60% above theirs."}, "in_ωB97M-V": {"dipole_moment_D": 2.0, "mean_polarisability_Å³": 11.2}, "atoms_in_ωB97X-D3(BJ)_Å": "Ru 0.000 0.000 0.000; Cl -2.033 0.895 0.135; Cl 1.146 0.316 1.849; O 1.177 -1.137 -0.852; H 2.013 -1.403 -0.453", "notes_on_the_results": {"doubts": ["Hartree–Fock's electronic state is only partly like DFT's, so the sum on its levels is rougher than usual.", "The doublet of RuCl2(OH) lies too close to its quartet to be sure of its spin."]}, "run_times": ["ωB97X-D3(BJ) relaxations of a neutral species, with its vibrations, and its single points in four functionals and with spin–orbit coupling, and its ions at that structure, its Hartree–Fock orbitals and its dipole in small fields, in PySCF (5 atoms): 3,222 s on 4 vCPUs (AMD EPYC).", "ωB97X-D3(BJ) single points of a neutral and its cation, with the neutral's Hartree–Fock orbitals and G0W0 levels, in PySCF (5 atoms): 131 s on 4 vCPUs (Intel Xeon)."]}